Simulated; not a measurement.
{"formula": "BiRhIrO6", "space_group": "P4_2nm", "property": "Bader charges", "method": {"name": "r²SCAN, with Bader's analysis of the density", "program": "our DFT code", "known_error": "In our tests on over 100 crystals, our DFT code's and VASP's mean charges of an element differed by 0.01 e in the median, and by about 0.3 e at most, in perchlorates, where our DFT code's match a calculation with all the electrons."}, "notes": ["A Bader charge is not an oxidation state: in a salt it's usually smaller, and in an alloy it also counts how the atoms share the space.", "Our own script averages the atoms' charges, and gives any maximum of the density on a bond between two like atoms of a non-metal or metalloid to those atoms.", "Electrons between the atoms, as in an electride, count as an atom's unless the density has a maximum there.", "The values leave out spin–orbit coupling.", "The remaining notes are on the crystal's structure and ground state.", "Without a U, r²SCAN can turn an insulating oxide or halide with moments into a metal.", "The magnetic orders were compared without spin–orbit coupling, which is strong on Ir, and can change which is lowest.", "r²SCAN can give a metal moments that are too large, or that the real one lacks, and can choose the wrong order."], "caution": "The crystal's structure or ground state is in some doubt; see the notes after the results.", "values": {"mean_charges_e": {"Bi": 2.36, "Rh": 1.56, "Ir": 1.95, "O": -0.98}, "mean_basin_volumes_Å3": {"Bi": 14.2, "Rh": 11.7, "Ir": 12.1, "O": 11.5}}, "structure": {"cell": {"a": 4.695, "c": 9.712}, "sites": [["Bi", "2a", 0, 0, 0], ["Rh", "2a", 0, 0, 0.333], ["Ir", "2a", 0, 0, 0.6679], ["O", "4c", 0.1752, 0.1752, 0.5014], ["O", "4c", 0.1974, 0.1974, 0.8227], ["O", "4c", 0.2058, 0.2058, 0.1775]], "relaxed_in": "r²SCAN", "starting_structure": "a calculated one from the Alexandria database"}, "ground_state": {"method": "r²SCAN", "program": "our DFT code", "energy_above_hull_meV_per_atom": 91, "magnetic_order": "antiferromagnetic", "kind_of_order_is_decided_in_this_method": false}, "notes_on_the_results": {"notes": ["The remaining notes are on the crystal's structure and ground state.", "The magnetic order is undecided, since the lowest states are too close to rank with confidence."]}, "run_times": {"this_property": ["Our DFT code, r²SCAN single point with Bader charges (18 atoms, 432 k-points, spin-polarised): 2.2 min on 16 vCPUs (Intel Xeon)."]}}